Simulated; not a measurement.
{"formula": "ThNI", "space_group": "P4/nmm", "property": "point defect", "of": {"defect": "N vacancy"}, "method": {"name": "HSE06 supercell at one k-point, with the atoms held where r²SCAN+rVV10 left them after a search in PBEsol, and corrected for its size", "program": "VASP 6.6.1, with our DFT code for the band gap and the permittivities, and pydefect 0.10.1 for the correction", "known_error": "Seven anion vacancies' levels were 0.5 eV from measured ones on average."}, "notes": ["The remaining notes are on the crystal's structure and ground state.", "The gap in r²SCAN+rVV10 is typically 20 to 30% too narrow, by our tests.", "With spin–orbit coupling a gap in r²SCAN+rVV10 is usually too narrow, so it needn't be nearer the real one than the gap without."], "caution": "Some of these results are doubtful; see the notes after them.", "values": {"host_band_gap_eV": 3.71, "stable_charges": [3, 2, 1, 0], "further_charges_may_be_stable": true, "transition_levels": [{"charges": "+3/+2", "above_valence_band_eV": 1.12, "below_conduction_band_eV": 2.59}, {"charges": "+2/+1", "above_valence_band_eV": 1.99, "below_conduction_band_eV": 1.72}, {"charges": "+1/0", "above_valence_band_eV": null, "below_conduction_band_eV": null}]}, "structure": {"origin_choice": 2, "cell": {"a": 4.108, "c": 9.267}, "sites": [["Th", "2c", 0.25, 0.25, 0.1227], ["N", "2a", 0.75, 0.25, 0], ["I", "2c", 0.25, 0.25, 0.6643]], "relaxed_in": "r²SCAN+rVV10", "starting_structure": "a calculated one from the Materials Project"}, "ground_state": {"method": "r²SCAN+rVV10", "program": "our DFT code", "energy_above_hull_meV_per_atom": 0, "magnetic_order": "none"}, "notes_on_the_results": {"notes": ["Charges from +3 to +1 were calculated, in a supercell of 48 atoms whose images lie 11.6 Å apart. There, at one k-point, VASP relaxed five defect structures with PBEsol, and then, with r²SCAN+rVV10, the best at each charge that the defect held. A relaxation stops, often at its first step in the second functional, once it is predicted to gain under 4 meV more in the first or 8 meV in the second, and that gain is counted. One that runs out of steps may have up to 50 meV left. The size correction (after Kumagai and Oba) uses a static permittivity of 7 to 22 by axis.", "VASP then ran HSE06 on three of the defect's structures and on the perfect cell, with the atoms held. Those are the states that were stable in r²SCAN or might become so, and the hybrid hasn't tested any other charge. The valence-band top is the perfect cell's highest level, moved by r²SCAN's step from its k-point to the true top, and the gap of 3.7 eV is HSE06's by our DFT code. These values leave out spin–orbit coupling, which narrows the ground state's gap by 0.24 eV.", "As the Fermi level rises through the gap, the defect's charge goes from +3 to +2, then +1, then 0. (+3/+2) lies 1.12 eV above the valence-band top and 2.59 eV below the conduction-band bottom. (+2/+1) lies 1.99 eV above the valence-band top and 1.72 eV below the conduction-band bottom. (+1/0) isn't settled: at a charge of 0, its electron might trap itself in so polar a crystal, and no distortion that would trap it was calculated. It isn't known whether the defect can turn negative.", "Counting from the valence-band top, the study from r²SCAN+rVV10's energies, in the same gap, has (+3/+2) at 1.07 eV; (+2/+1) at 2.01 eV; (+1/0) not settled.", "At a charge of +3, its 4 nearest Th (at first 2.35 Å away) move about 0.25 Å outwards. At a charge of +2, with one unpaired electron and 85% of the atoms' spin on four Th, its 4 nearest Th (at first 2.35 Å away) move about 0.15 Å outwards. At a charge of +1, its 4 nearest Th (at first 2.35 Å away) move about 0.1 Å outwards.", "Much of the conduction-band bottom lies on Th, whose 5f levels r²SCAN+rVV10 misplaces, so the defect's levels are less sure than usual.", "HSE06 often makes so wide a gap too narrow, by a few tenths of an eV or, in the widest, by over 2 eV, so levels may lie further from one edge or both than is given, and one just inside the true gap may be missed."]}, "run_times": {"this_property": ["Our DFT code, r²SCAN single point, 2 runs (6 atoms): 3 s (64 k-points) and 8 s (256 k-points) on 4 vCPUs (Intel Xeon).", "Our DFT code, r²SCAN single point with band energies, 3 runs (6 atoms): from 4 s (64 k-points, bands at 10 k-points) to 9 s (64 k-points, bands at 55 k-points) on 4 vCPUs (Intel Xeon), summing to 18 s.", "Our DFT code, HSE06 single point with band energies (6 atoms, 36 k-points, bands at 2 k-points): 18 s on 16 vCPUs (Intel Xeon).", "Our DFT code, r²SCAN DFPT Γ-point phonons, permittivity and Born charges with their ground state (6 atoms, 64 k-points, 64-point k-mesh for the field's response in a reduced basis): 2.0 min on 4 vCPUs (Intel Xeon).", "pydefect, finite-size charge corrections, 11 runs: 2 to 3 s each on 4 vCPUs (AMD EPYC), summing to 29 s.", "Its runs, timed or not, include those on the perfect crystal, and the semilocal search for the defect's structures."]}}